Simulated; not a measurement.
{"formula": "Y2IrAgC", "space_group": "P4/mmm", "property": "surface energy and work function", "of": {"face": "(1 1 0)", "terminations": ["2 Y, with IrAgC at 1.77 Å beneath it as cut", "IrAgC, with 2 Y at 1.77 Å beneath it as cut"]}, "method": {"name": "r²SCAN on a slab", "program": "dft", "known_error": "In our r²SCAN tests, work functions were 0.2 eV too low on average and up to 0.7 (37 faces of 16 crystals), and five elements' mean surface energies within 21% of measurement; compounds' are untested."}, "notes": ["The surface stress is rough: in our test on one face of a metal, it went from 0.8 to 1.9 N/m with the mesh and the thickness.", "The slab's two sides differ, so its energy and stress are their means, and any pair of numbers is in the order of the terminations.", "The slab is bare and stoichiometric. A learned potential (PET-OMat) chose its cut and starting positions, from which r²SCAN relaxed it, with its middle held. A reconstruction may have been missed, and no other thickness was tried.", "The values leave out spin–orbit coupling."], "caution": "Some of these results are doubtful; see the notes after them.", "values": {"mean_surface_energy_J_per_m2": 1.71, "work_function_eV": [3.38, 4.77], "mean_tensile_surface_stress_averaged_over_directions_N_per_m": 1.0, "outer_atoms_move_out_from_slab_middle_A": [{"Y": -0.08}, {"Ag": 0.04, "Ir": -0.29, "C": -0.09}]}, "structure": {"cell": {"a": 5.016, "c": 3.849}, "sites": [["Y", "2e", 0, 0.5, 0.5], ["Ir", "1a", 0, 0, 0], ["Ag", "1c", 0.5, 0.5, 0], ["C", "1b", 0, 0, 0.5]], "relaxed_in": "r²SCAN", "starting_structure": "a calculated one from the Open Quantum Materials Database", "slab": {"atoms": 20, "thickness_A": 14.2, "surface_cell": {"a": 3.85, "b": 7.09, "gamma": 90.0}}}, "ground_state": {"method": "r²SCAN", "program": "dft", "energy_above_hull_meV_per_atom": 0, "magnetic_order": "none"}, "notes_on_the_results": {"notes": ["The final run, on a finer mesh than the relaxation's, leaves forces of up to 0.08 eV/Å, so the moves are rough.", "The cut breaks 14.7 Y–Ag (3.16 Å), 14.7 Y–Ir (3.16 Å), 7.3 Ir–Ag (3.55 Å), 7.3 Y–C (2.51 Å) and 7.3 Y–Y (3.55 Å) bonds per nm², for the two new faces together.", "Another cut of this face gives 1.72 J/m²."]}, "run_times": {"this_property": ["The learned potential PET-OMat, first guess at the structure, which DFT may not use (5 atoms): 10 s on 4 vCPUs (AMD EPYC).", "The learned potential PET-OMat, screening and relaxations of candidate slabs, 3 runs (at most 112 atoms): from 65 s (1 face) to 5.3 min (12 faces) on 16 vCPUs (AMD EPYC), summing to 7.9 min.", "r²SCAN relaxation in a fixed cell, 5 runs (cell with vacuum): from 19 s (20 atoms, 60 k-points, 4 steps) to 2.0 min (40 atoms, 32 k-points, 6 steps) on 16 vCPUs, summing to 4.7 min.", "r²SCAN single point, 6 runs: from 15 s (10 atoms, 1,122 k-points) to 1.9 min (40 atoms, 66 k-points, cell with vacuum) on 16 vCPUs, summing to 4.1 min.", "r²SCAN single point, 3 runs (5 atoms): from 8 s (2,057 k-points) to 36 s (2,280 k-points) on 4 vCPUs, summing to 55 s.", "Together these used 4.5 vCPU-hours.", "These runs were for 5 cuts of its faces together."]}}